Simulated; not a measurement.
{"formula": "Ba2Ag4GeSb3", "space_group": "P-4m2", "property": "plasma frequency and Fermi velocity", "method": {"name": "r²SCAN+rVV10", "program": "The DFT code and BoltzTraP2 26.3.1", "known_error": "In our tests on 28 metals, its plasma frequencies missed the measured ones by 13% in the median and were mostly too high, most of all in the magnets Fe and FeSn, at 1.7 and 2.6 times the measured."}, "notes": ["BoltzTraP2 interpolated the bands from 1260 irreducible k-points. The sums over the Fermi surface are at 300 K, without spin–orbit coupling. The plasma frequency is Drude's, unscreened. All electrons are taken to have one mean free path λ, which isn't calculated. Correlations that make electrons heavier are left out."], "values": {"plasma_frequency_eV": 2.64, "rms_fermi_velocity_1e5_m_per_s": 4.64, "resistivity_times_mean_free_path_1e-16_ohm_m2": 34.9, "lowest_plasma_frequency_eV": 2.14, "highest_plasma_frequency_eV": 2.85, "resistivity_times_mean_free_path_along_best_axis_1e-16_ohm_m2": 30.0, "resistivity_times_mean_free_path_along_worst_axis_1e-16_ohm_m2": 51.4}, "structure": {"cell": {"a": 4.724, "c": 11.56}, "sites": [["Ba", "2g", 0, 0.5, 0.2473], ["Ag", "1a", 0, 0, 0], ["Ag", "1b", 0.5, 0.5, 0], ["Ag", "2g", 0, 0.5, 0.6267], ["Ge", "1c", 0.5, 0.5, 0.5], ["Sb", "1d", 0, 0, 0.5], ["Sb", "2g", 0, 0.5, 0.8647]], "relaxed_in": "r²SCAN+rVV10", "starting_structure": "a calculated one from the Alexandria database"}, "ground_state": {"method": "r²SCAN+rVV10", "program": "dft", "energy_above_hull_meV_per_atom": 47, "magnetic_order": "none"}, "notes_on_the_results": {"notes": ["The plasma frequency is 2.85 eV in the ab plane and 2.14 along c, with a root mean square of 2.64. On their own k-mesh, these sums have 0.32 states per eV and atom at the Fermi level.", "The resistivity times λ is 30.0 × 10⁻¹⁶ Ω m² in the ab plane and 51.4 along c, with a harmonic mean of 34.9."]}, "run_times": {"this_property": ["r²SCAN+rVV10 single point with band energies, 10 runs (10 atoms, 196 k-points): from 11 s (bands at 40 k-points) to 48 s (bands at 320 k-points) on 16 vCPUs (AMD EPYC), summing to 5.8 min.", "BoltzTraP2, band interpolation and Boltzmann transport, 5 runs (10 atoms, 6 bands): from 4 s (40 irreducible k-points) to 11 s (1,260 irreducible k-points) on 4 vCPUs (Intel Xeon), summing to 29 s.", "Together these used 95 vCPU-minutes."]}}